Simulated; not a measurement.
{"formula": "LiTl2SbS4", "space_group": "I-4", "property": "refractive index and optical absorption", "method": {"name": "r²SCAN+rVV10 by independent particles, moved to HSE06's gap, without excitons, local fields, phonons or spin–orbit coupling", "program": "dft", "known_error": "In our tests on 54 crystals with direct gaps over 1.2 eV, it missed the refractive index measured below the gap by 3% on average, while Abbe numbers were about a quarter too high, and absorption near the edge was often only half the measured."}, "notes": ["Local fields, which are strong in a molecule or a molecular ion, would lower the index most along its bonds, and can halve the birefringence. If p, d or f levels of Tl and Sb form a band edge, spin–orbit coupling mixes them, which can brighten a weak or forbidden transition, though not one that parity forbids, and can shrink the spread between polarisations.", "The onsets share the error of HSE06's gap. In our tests on 150 semiconductors to which it gave 1 to 4 eV, HSE06 missed the measured gap by 0.3 eV on average, and was up to about 1 eV too narrow in ionic ones.", "Coordinates of k are in the reciprocal axes of the conventional cell.", "The remaining notes are on the crystal's structure and ground state.", "The gap in r²SCAN+rVV10 is typically 20 to 30% too narrow, by our tests."], "caution": "Some of these results are doubtful; see the notes after them.", "structure": {"cell": {"a": 7.291, "c": 7.956}, "sites": [["Li", "2a", 0, 0, 0], ["Tl", "2b", 0, 0, 0.5], ["Tl", "2c", 0, 0.5, 0.25], ["Sb", "2d", 0, 0.5, 0.75], ["S", "8g", 0.1539, 0.2734, 0.9053]], "relaxed_in": "r²SCAN+rVV10", "starting_structure": "a calculated one from the Alexandria database"}, "values": {"refractive_index_at_long_wavelengths": 2.5, "electronic_permittivity": 6.23, "refractive_index_at_589_nm": 2.71, "refractive_index_at_589_nm_by_polarisation": {"across c": 2.77, "along c": 2.58}, "birefringence_at_long_wavelengths": 0.146, "birefringence_at_589_nm": 0.196, "abbe_number": null, "onset_of_direct_absorption_at_1_per_μm_eV": 2.77, "onset_above_band_gap_eV": 0.32, "onset_of_direct_absorption_at_10_per_μm_eV": 2.91, "direct_absorption_at_589_nm_per_μm": 0, "efficiency_of_an_ideal_solar_cell_0.5_μm_thick_by_direct_absorption_percent": 6.7}, "ground_state": {"method": "r²SCAN+rVV10", "program": "dft", "energy_above_hull_meV_per_atom": 34, "magnetic_order": "none"}, "notes_on_the_results": {"notes": ["Every transition is moved up by 0.56 eV, which makes the least direct gap 2.68 eV, as in HSE06. The band gap in HSE06 is 2.45 eV, and without phonons nothing is absorbed between the two.", "The transition across r²SCAN+rVV10's least direct gap, at a point near k = (0, 0, 0.79), is weak: its Kane energy 2|p|²/m is 0.02 eV, as a mean over polarisations (0.00 across c and 0.05 along c). The first transition at that point whose mean Kane energy is 1 eV or more lies 1.05 eV higher.", "Some polarisation reaches 1 per μm at 2.77 eV, and at 2.87 eV all of them do, a spread of 0.11 eV. By axis, it is first reached at 2.77 eV across c and 2.87 eV along c.", "Up to 10 eV, the mean ε₂, smoothed by 0.1 eV, has peaks of 3.4 at 3.1 eV, 8.5 at 4.7 eV and 11 at 6.5 eV.", "The mean index rises by 0.2383 from 656 to 486 nm, for an Abbe number of 7.2, which doesn't count, since the crystal absorbs at or near those wavelengths.", "Sunlight (AM1.5G) offers 6.8 mA/cm² above the band gap of 2.45 eV, of which a film 500 nm thick on a mirror, with no reflection at its front, absorbs 3.4 by direct transitions. With only the radiative loss of a perfect absorber with that gap, a film's efficiency would be 6.7%.", "Spin–orbit coupling, which is left out, narrows the least direct gap by 0.05 eV, and may move the onsets by as much."]}, "run_times": {"this_property": ["HSE06 single point with band energies (8 atoms, 4×4×4 k-mesh, bands at 5 k-points): 22 s on 16 vCPUs (Intel Xeon).", "r²SCAN+rVV10 single point with independent-particle optics (8 atoms, 72 k-points, 36-point k-mesh for the optics, 73 bands, k·p interpolation between the k-points): 19 s on 4 vCPUs (Intel Xeon).", "r²SCAN+rVV10 single point with independent-particle optics (8 atoms, 72 k-points, 1 k-point for the optics, 15 empty bands): 13 s on 4 vCPUs (Intel Xeon).", "Together these used 8.0 vCPU-minutes."]}}